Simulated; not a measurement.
{"formula": "Sr2CdI6", "space_group": "P-31m", "property": "effective masses", "method": {"name": "r²SCAN+rVV10 without spin–orbit coupling or phonons, as the bare bands' conductivity masses, averaged over each edge's carriers at 300 K", "program": "The DFT code and BoltzTraP2 26.3.1", "known_error": "In our tests against HSE06 with spin–orbit coupling, r²SCAN's mean masses were 8% off for the electrons of 12 semiconductors and 13% off for the holes of nine, which were mostly too light."}, "notes": ["A carrier's mass is the harmonic mean over directions.", "The distance to the next band is the least at one k-point, among the states within 0.1 eV of the edge.", "Spin–orbit coupling on its heavy atoms can change the masses markedly.", "The remaining notes are on the crystal's structure and ground state.", "The gap of a halide in r²SCAN+rVV10 is typically 25 to 35% too narrow, by our tests.", "With spin–orbit coupling a gap in r²SCAN+rVV10 is usually too narrow, so it needn't be nearer the real one than the gap without."], "values": {"electron_mass_mₑ": 0.53, "electron_masses_by_direction_mₑ": {"in the ab plane": 0.53, "along c": 0.54}, "electron_density_of_states_mass_mₑ": 0.58, "effective_density_of_conduction_states_at_300_K_per_cm3": 1.1e+19, "conduction_bottom_at": "Γ", "distance_to_the_next_conduction_band_eV": 1.85, "hole_mass_mₑ": 1.0, "hole_masses_by_direction_mₑ": {"in the ab plane": 2.4, "along c": 0.47}, "hole_density_of_states_mass_mₑ": 1.3, "effective_density_of_valence_states_at_300_K_per_cm3": 3.8e+19, "valence_top_at": "Γ", "distance_to_the_next_valence_band_eV": 0.2}, "structure": {"cell": {"a": 7.921, "c": 7.033}, "sites": [["Sr", "2c", "1/3", "2/3", 0], ["Cd", "1a", 0, 0, 0], ["I", "6k", 0.3097, 0, 0.2536]], "relaxed_in": "r²SCAN+rVV10", "starting_structure": "a calculated one, made by putting other elements into a structure from the Materials Project or the Crystallography Open Database and relaxing it with the learned potential PET-OMat"}, "ground_state": {"method": "r²SCAN+rVV10", "program": "dft", "energy_above_hull_meV_per_atom": 31, "magnetic_order": "none"}, "run_times": {"this_property": ["r²SCAN+rVV10 single point with band energies, 2 runs (9 atoms, 36 k-points): 21 s (bands at 24 k-points) and 25 s (bands at 19 k-points) on 4 vCPUs (Intel Xeon).", "r²SCAN+rVV10 single point with band energies, 4 runs (9 atoms, 36 k-points): from 24 s (bands at 320 k-points) to 26 s (bands at 139 k-points) on 16 vCPUs (Intel Xeon), summing to 99 s.", "BoltzTraP2, band interpolation and Boltzmann transport (9 atoms, 6 bands, 403 irreducible k-points): 8 s on 4 vCPUs (Intel Xeon).", "Together these used 30 vCPU-minutes."]}}